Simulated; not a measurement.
{"formula": "La2Ru2Ga3", "space_group": "P-1", "property": "Bader charges", "method": {"name": "r²SCAN, with Bader's analysis of the density", "program": "our DFT code", "known_error": "In our tests on over 100 crystals, our DFT code's and VASP's mean charges of an element differed by 0.01 e in the median, and by about 0.3 e at most, in perchlorates, where our DFT code's match a calculation with all the electrons."}, "notes": ["Sites are numbered by element in the order of the structure's list, and are given only where an element's atoms differ by 0.05 e or more.", "A Bader charge is not an oxidation state: in a salt it's usually smaller, and in an alloy it also counts how the atoms share the space.", "Our own script averages the atoms' charges, and gives any maximum of the density on a bond between two like atoms of a non-metal or metalloid to those atoms.", "Electrons between the atoms, as in an electride, count as an atom's unless the density has a maximum there."], "structure": {"cell": {"a": 4.103, "b": 5.433, "c": 7.297, "alpha": 70.64, "beta": 75.35, "gamma": 70.74}, "sites": [["La", "2i", 0.3825, 0.5262, 0.7592], ["Ru", "2i", 0.3975, 0.0326, 0.2073], ["Ga", "1a", 0, 0, 0], ["Ga", "2i", 0.1333, 0.1508, 0.5591]], "relaxed_in": "r²SCAN", "starting_structure": "a calculated one from the Alexandria database"}, "values": {"mean_charges_e": {"La": 1.32, "Ru": -1.05, "Ga": -0.18}, "charges_of_unlike_sites_e": {"Ga1": -0.1, "Ga2": -0.22}, "mean_basin_volumes_Å3": {"La": 22.5, "Ru": 21.8, "Ga": 18.1}}, "ground_state": {"method": "r²SCAN", "program": "our DFT code", "energy_above_hull_meV_per_atom": 50, "magnetic_order": "none"}, "run_times": {"this_property": ["Our DFT code, r²SCAN single point with Bader charges (7 atoms, 648 k-points): 24 s on 16 vCPUs (AMD EPYC)."]}}